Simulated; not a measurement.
{"material": "amorphous Hf₆₁La₃₁Zr₈ oxide", "nominal_atomic_percent": {"Hf": 21.44, "La": 10.9, "O": 64.85, "Zr": 2.81}, "how_its_cells_were_made": "The learned potential PET-MAD-S 1.6 cooled 6 melts of about 99 atoms (starting temperature 4200 to 4500 K) at 97 to 280 K/ps, with its pressure corrected to DFT's, to 45% of their starting temperature, and then to 300 K in a few ps. VASP, in r²SCAN+rVV10 without spin, then relaxed each glass's atoms and volume at 0 K. Springs kept the hot anions from pairing. So fast a quench leaves more disorder than a real glass has, and the composition may really crystallise or unmix.", "cell": "Number 3 of 6. One cell's values scatter about the glass's.", "atoms_in_the_cell": {"Hf": 21, "La": 10, "O": 63, "Zr": 3}, "structure": {"method": "A learned potential's quench, last relaxed in r²SCAN+rVV10 by our DFT code.", "cubic_cell_side_angstrom": 10.922, "positions_angstrom": {"Hf": [[1.23, 9.84, 6.96], [9.48, 1.31, 1.69], [8.91, 6.91, 1.74], [5.15, 3.59, 3.35], [3.58, 5.69, 5.83], [5.16, 3.68, 8.36], [8.88, 4.39, 3.93], [1.86, 3.85, 3.76], [2.18, 1.18, 1.94], [7.83, 9.82, 0.2], [2.74, 9.46, 3.34], [1.13, 6.86, 2.68], [4.72, 8.82, 5.95], [7.07, 2.48, 5.91], [8.57, 4.8, 7.76], [3.63, 7.28, 8.65], [3.66, 1.11, 5.46], [4.29, 9.64, 10.47], [5.83, 0.43, 8.05], [6.83, 6.55, 9.84], [10.7, 4.01, 0.92]], "La": [[9.38, 1.26, 8.97], [9.92, 9.43, 3.81], [0.14, 6.46, 5.87], [8.61, 8.89, 7.56], [10.8, 2.07, 5.88], [7.11, 3.3, 0.29], [5.52, 7.33, 2.33], [3.33, 4.64, 0.39], [0.89, 9.53, 0.06], [6.12, 0.27, 2.81]], "O": [[0.64, 2.55, 8.21], [10.75, 8.03, 1.62], [8.74, 2.58, 4.84], [1.09, 8.27, 4.16], [10.47, 5.39, 8.03], [6.66, 4.14, 7.0], [2.82, 7.75, 2.1], [8.17, 8.09, 10.07], [3.09, 2.99, 2.3], [9.1, 7.94, 5.46], [5.88, 9.63, 0.82], [7.64, 6.48, 3.44], [4.93, 8.99, 8.1], [7.4, 10.49, 9.21], [6.81, 4.16, 4.28], [1.7, 0.99, 10.91], [4.2, 0.41, 9.44], [3.19, 10.19, 1.13], [2.43, 0.75, 7.12], [3.06, 7.61, 6.67], [8.78, 0.41, 3.27], [3.75, 3.9, 4.84], [8.84, 5.36, 5.77], [5.65, 2.39, 1.87], [9.87, 5.68, 0.48], [9.76, 10.67, 0.31], [5.18, 6.75, 5.08], [7.59, 0.89, 0.94], [0.41, 2.29, 2.16], [3.23, 3.25, 9.01], [4.49, 5.6, 7.68], [4.96, 7.47, 10.26], [7.91, 4.86, 9.59], [8.13, 8.8, 2.0], [1.36, 4.94, 1.99], [9.56, 2.56, 10.79], [10.92, 4.01, 4.54], [7.55, 6.73, 7.73], [0.13, 8.27, 7.42], [0.56, 10.75, 8.72], [10.11, 6.08, 3.24], [4.75, 9.08, 3.78], [1.9, 2.03, 4.7], [10.69, 10.59, 5.92], [5.4, 4.71, 10.12], [8.91, 3.41, 2.14], [7.51, 0.76, 6.89], [2.78, 9.93, 5.38], [6.75, 8.65, 5.97], [5.6, 1.83, 4.55], [5.08, 10.75, 6.19], [4.9, 2.11, 7.02], [2.1, 5.86, 4.33], [1.2, 3.78, 10.53], [1.03, 10.54, 2.6], [8.97, 2.89, 7.43], [2.37, 6.01, 9.55], [7.15, 6.26, 0.86], [1.93, 4.91, 6.77], [3.59, 0.5, 3.38], [6.39, 2.22, 9.16], [4.73, 5.21, 2.25], [2.63, 8.82, 9.58]], "Zr": [[2.21, 1.45, 9.01], [1.25, 4.52, 8.61], [7.28, 6.77, 5.44]]}}, "density": {"method": "The volume that VASP's r²SCAN+rVV10 gave after the learned potential's quench.", "known_error": "It was 4% from the measured density (root mean square) in 45 oxide glasses and dense films.", "g_per_cm3": 8.18}, "thermal_conductivity": {"method": "Calculated by the harmonic theory of Allen and Feldman, in r²SCAN+rVV10 without spin, by our plane-wave PAW DFT code. That relaxed the cell's atoms again at its volume, to 0.003 eV/Å, and found its force constants by perturbation theory, at 500 eV and Γ. They were interpolated to 4×4×4 wavevectors, with the long-ranged forces of the Born charges. A mode's diffusivity sums its couplings to the others by the heat flux, and we gave that sum's delta function a Gaussian's standard deviation of 1.1 meV, which is four spacings of the lower half of the modes. The modes have Bose–Einstein statistics, and the structure is frozen at every temperature. Anharmonicity, the long free paths of sound waves, any electrons' heat and a film's interfaces are left out.", "known_error": "It usually reads low, and it failed its check on films. For about 55 bulk oxide glasses at room temperature, it gave a median 0.8 of the measured value, and 0.65 to 1.1 for eight in ten. About a quarter of those were measured as diffusivities, which we multiplied by our own heat capacities. For 19 oxide and nitride films the median was 0.8 too, but that range was 0.5 to 1.6, and it predicted the changes between one laboratory's films no better than assuming none. In–Zn and In–Ga–Zn oxides read 0.45 to 0.75, and no oxide of Hf or Zr could be checked. Other temperatures are nearly unchecked, and the cold values can be much lower still, as Si₃N₄'s was at 100 K.", "cautions": ["Some of these results are doubtful; see the notes after them."], "at_300_k_w_per_m_k": 0.807, "along_x_y_and_z_at_300_k_w_per_m_k": [0.783, 0.856, 0.78], "by_temperature_w_per_m_k": {"100 K": 0.409, "150 K": 0.562, "200 K": 0.674, "250 K": 0.752, "300 K": 0.807, "400 K": 0.873, "500 K": 0.908, "600 K": 0.929}, "notes_on_the_results": {"cautions": ["In this cell, some interpolated modes away from Γ are imaginary, and are left out."]}}, "dielectric_response": {"method": "Perturbation theory in r²SCAN+rVV10 by our DFT code, on a shifted 2×2×2 mesh, with the ions' part from the harmonic modes at Γ. One soft mode can dominate that part in a cell.", "known_error": "These weren't themselves checked against measurements. In 356 oxide cells both constants were a median 2% above those of a method in VASP, whose static constant erred by about 25% against measured oxides. That one was 1.6 to 1.8 times too high for five of nine films with much La or Zr, and only 0.4 to 0.6 of the four highest measured constants, those of Nb₂O₅, SrTa₂O₆, LaLuO₃ and a bismuth borate.", "electronic_dielectric_constant": 4.4, "static_dielectric_constant": 30.6, "mean_born_charges_e": {"Hf": 4.99, "La": 4.25, "O": -2.58, "Zr": 5.13}}, "notes_on_the_results": {"remarks": ["1 of the 6 melts showed Bragg peaks at first, and ended amorphous only when cooled again, faster."]}, "run_times": ["r²SCAN+rVV10 relaxation, perturbation theory with a field and Allen–Feldman sums in our DFT code (97 atoms): 697 s on 16 vCPUs (AMD EPYC)."]}